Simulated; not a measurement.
{"formula": "Ga2AlTe3", "space_group": "C2/m", "property": "band gap", "method": {"name": "HSE06, without phonons or spin–orbit coupling, but for the values that name the coupling", "program": "dft", "known_error": "In our tests on 150 semiconductors to which it gave 1 to 4 eV, HSE06 missed the measured gap by 0.3 eV on average, and was up to about 1 eV too narrow in ionic ones."}, "notes": ["The change that spin–orbit coupling makes to the gap is from HSE06 made self-consistent with it.", "In our tests on 16 gaps under 4 eV, HSE06 with the coupling was 0.2 eV narrower than measured on average, and it can be 1 eV narrower in an ionic crystal.", "Coordinates of k are in the reciprocal axes of the conventional cell."], "caution": "The crystal's structure or ground state is in some doubt; see the notes after the results.", "values": {"band_gap_eV": 1.64, "gap_type": "direct", "valence_top_at": "zone-boundary point k = (1, 0, −0.5)", "conduction_bottom_at": "zone-boundary point k = (1, 0, −0.5)", "least_direct_gap_eV": 1.64, "band_gap_with_spin_orbit_eV": 1.57, "least_direct_gap_with_spin_orbit_eV": 1.57}, "structure": {"cell": {"a": 17.677, "b": 4.084, "c": 10.559, "beta": 104.22}, "sites": [["Ga", "4i", 0.1392, 0, 0.4196], ["Ga", "4i", 0.2412, 0, 0.3027], ["Al", "4i", 0.4349, 0, 0.9146], ["Te", "4i", 0.1576, 0, 0.0552], ["Te", "4i", 0.1597, 0, 0.6764], ["Te", "4i", 0.4568, 0, 0.6706]], "relaxed_in": "r²SCAN+rVV10", "starting_structure": "a calculated one from the Open Quantum Materials Database"}, "ground_state": {"method": "r²SCAN+rVV10", "program": "dft", "energy_above_hull_meV_per_atom": 11, "band_gap_eV": 1.26, "band_gap_with_spin_orbit_eV": 1.21, "magnetic_order": "none"}, "notes_on_the_results": {"notes": ["The remaining notes are on the crystal's structure and ground state.", "The crystal lies 11 meV per atom above another structure of this formula, one from OQMD in space group C2/m too but with its atoms arranged differently."]}, "run_times": {"this_property": ["HSE06 single point with band energies (12 atoms, 60 k-points, bands at 5 k-points): 26 s on 32 vCPUs (AMD EPYC).", "HSE06 single point with band energies (12 atoms, 15 k-points, bands at 2 k-points): 11 s on 16 vCPUs (AMD EPYC).", "HSE06+SOC single point with band energies (12 atoms, 15 k-points, bands at 2 k-points): 48 s on 32 vCPUs (AMD EPYC).", "Together these used 42 vCPU-minutes."]}}